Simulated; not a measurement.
{"formula": "CaCuScSe3", "space_group": "P2_1/m", "property": "band gap under pressure", "method": {"name": "r²SCAN, from cells of slightly less and more volume with the shape and atoms relaxed, at 0 K", "program": "dft", "known_error": "In our tests of r²SCAN on nine mostly stiff crystals without moments, the gap's dE/d ln V was on average 1.0 eV from the measured one and its dE/dP 7 meV per GPa, though a soft crystal's error per GPa can be many times that."}, "notes": ["The remaining notes are on the crystal's structure and ground state.", "r²SCAN puts Cu's and Ag's filled d levels too high, so such a compound's gap is typically 0.6 to 1.1 eV too narrow, and can close."], "caution": "Some of these results are doubtful; see the notes after them.", "structure": {"cell": {"a": 7.959, "b": 3.889, "c": 8.827, "beta": 103.99}, "sites": [["Ca", "2e", 0.1953, 0.25, 0.2491], ["Cu", "2e", 0.0807, 0.25, 0.5837], ["Sc", "2e", 0.6757, 0.25, 0.1671], ["Se", "2e", 0.0969, 0.25, 0.8627], ["Se", "2e", 0.5664, 0.25, 0.8448], ["Se", "2e", 0.7554, 0.25, 0.4798]], "relaxed_in": "r²SCAN", "starting_structure": "a calculated one from the Alexandria database"}, "values": {"gap_slope_with_pressure_meV_per_GPa": -17.6, "gap_slope_with_log_volume_eV": 1.0, "least_direct_gap_slope_with_log_volume_eV": 0.4, "hydrostatic_bulk_modulus_GPa": 56.9}, "ground_state": {"method": "r²SCAN", "program": "dft", "energy_above_hull_meV_per_atom": 0, "band_gap_eV": 0.58, "magnetic_order": "none"}, "notes_on_the_results": {"notes": ["With 2% less and more volume (steps of 0.02 in ln V), and the shape and atoms relaxed, the pressure changes by +1.19 and −1.09 GPa, which is a bulk modulus of 56.9 GPa. Each 1% of volume changes a by 0.45%, b by 0.25% and c by 0.30%, and the angles too.", "The r²SCAN gap changes by −22 meV when squeezed and by +18 meV when stretched, so dE/d ln V is 1.00 eV and dE/dP is −17.6 meV per GPa.", "The least direct gap changes by −10 meV when squeezed and by +6 meV when stretched, so its dE/d ln V is 0.40 eV and its dE/dP is −7.0 meV per GPa.", "A slope of under 1 eV in the volume is within the method's error, so even its sign is unsure."]}, "run_times": {"this_property": ["r²SCAN relaxation in a fixed cell, 9 runs (12 atoms, 150 k-points): from 14 s (2 steps) to 25 s (5 steps) on 16 vCPUs (AMD EPYC), summing to 2.9 min.", "r²SCAN single point with band energies, 3 runs (12 atoms, 80 k-points, bands at 62 k-points): 10 to 12 s each on 16 vCPUs (AMD EPYC), summing to 34 s.", "Together these used 55 vCPU-minutes."]}}